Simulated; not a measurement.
{"material": "amorphous SiO₂/largely crystalline HfO₂ with an oxide layer of 75% Nb and 25% Y", "family": "dipole layers between amorphous silica and largely crystalline hafnia", "design": {"dopant": "Y", "codopant": "Nb", "share": 75}, "added_cations_1e14_per_cm2": {"Nb": 5.44, "Y": 1.81}, "method": "Learned potentials made this structure. NEP89 quenched the two films, and PET-MAD relaxed them, and then, with every mass set to 25 u, melted the middle of the stack at 5000 K, held it at 3200 K for 4.5 ps, cooled it to 1400 K in 9 ps and then to 100 K, and relaxed it. r²SCAN at 500 eV (PAW, Γ point, dipole correction) then relaxed it for up to 12 steps, towards 0.12 eV/Å. Atoms tagged 0 stayed where the potentials put them, and those tagged 2 moved as one body. The undoped stacks' and crystalline oxides' values were calculated beforehand in the DFT code, with the same PAW files. A threshold shift is the vacuum step of a blank, which is the same stack with a layer of HfO₂, less this stack's.", "check_against_measurements": "This method missed its check: for six elements, differences between mean shifts were 0.32 V off, where 0.25 was allowed and predicting no change gives 0.44. That supports a large change's direction, and not its size. The other quantities are unchecked. No measured shift was compared for Nb. Measured with Y alone, in other stacks: −0.14 V for 0.1 nm of its oxide, and −0.22 V for 0.7 nm (Zheng et al., IEEE Transactions on Electron Devices, 2022).", "limits": "There is no silicon channel, gate metal or fixed charge, and the layer was put at the interface by hand. The potentials have no explicit long-range electrostatics. PET-MAD's energies favour large dipoles more than r²SCAN's do, so it probably exaggerates differences between layers. The slab's free faces can set its gap. The melt's height is fixed by an assumed volume for each oxide, which the added thickness mostly repeats.", "note": "This is one small glass. Its step scatters from glass to glass by 0.6 to 1.2 V, depending on the layer, so only the mean of many is a prediction. A state's shares are as the DFT code divides it among the atoms, and another division would give other shares.", "zero_of_the_shifts": "The blank only adds HfO₂ to HfO₂, which should shift nothing, yet its vacuum step lies 0.26 ± 0.05 V from that of the stack with no layer, for an unknown cause. So the zero of these shifts is unsure by about that much, and those from the blank were mostly more negative than the measured ones. This layer's mean shift is negative from the blank and positive from the stack with no layer, so the calculation doesn't show which way it moves a threshold.", "threshold_shift_of_all_cells_V": {"mean": -0.268, "standard_error": 0.062, "cells": 126, "mean_from_the_stack_with_no_layer": 0.007}, "r2SCAN": {"vacuum_step_hafnia_less_silica_eV": -1.792, "slab_gap_eV": 2.966, "highest_filled_state_shares": {"O": 0.94, "Si": 0.0, "Hf": 0.05, "Y": 0.0, "Nb": 0.01}, "lowest_empty_state_shares": {"O": 0.35, "Si": 0.0, "Hf": 0.04, "Y": 0.0, "Nb": 0.6}, "threshold_shift_V": 0.111, "largest_force_left_eV_per_angstrom": 0.118, "dopants": {"Nb": {"effective_coordination_number": 4.5, "oxygen_bond_angstrom": 1.911, "share_of_its_oxygens_on_Si": 0.17, "share_of_its_oxygens_on_Hf": 0.61}, "Y": {"effective_coordination_number": 4.57, "oxygen_bond_angstrom": 2.211, "share_of_its_oxygens_on_Si": 0.22, "share_of_its_oxygens_on_Hf": 0.67}}, "Si_O_Si_bridges": 44, "oxygens_on_one_Si": 8, "O_O_bonds": 0}, "structure_from_the_learned_potentials": {"cell_angstrom": [10.5, 10.5, 30.0], "elements": "O O Si O O Si O Si Si O O O Si O O O O O O O O O O Si O O O O O Si Si O Si Si O O O O Si O O O O Si Si O Si Si Si O O Si Si O Si O O O Si O O O Si O Si O O Si O O O Si O O Hf O O O Hf O Hf O O O O O O Hf O O Hf O O O O O Hf O Hf O Hf O Hf O Hf Hf O Hf Hf Hf O Hf O O Hf O O Hf O Hf O Hf O O O O O O O O Hf Hf O Hf O O O O Hf O Hf O O O O Y O O O Nb O Nb O Nb O O O O Nb O O O O O Nb Y Nb O O O", "tags": "10111001000001111011110001100110010111100010001010000010110100100001101012122121121112211211112112221122221222212121212211221221111211122221121211111111111111111111111111", "positions_angstrom": [[6.904, 7.166, 11.342], [4.267, 9.809, 8.925], [2.721, 0.938, 12.115], [9.821, 3.18, 13.417], [1.393, 1.708, 12.633], [1.011, 0.326, 6.877], [6.202, 9.382, 7.004], [8.665, 9.836, 12.999], [4.406, 6.244, 7.346], [1.91, 1.123, 5.776], [3.037, 5.492, 7.737], [6.726, 3.792, 5.316], [10.164, 8.204, 6.765], [1.179, 6.433, 9.979], [9.667, 0.556, 13.327], [2.688, 9.892, 12.722], [5.581, 0.682, 17.481], [7.624, 4.59, 7.735], [2.477, 8.735, 10.429], [6.309, 7.669, 13.883], [4.04, 1.709, 12.542], [2.63, 0.81, 10.478], [8.337, 10.475, 7.995], [10.288, 6.881, 9.306], [7.386, 8.302, 9.043], [1.717, 3.901, 9.421], [8.332, 9.44, 11.438], [5.408, 3.419, 7.598], [9.9, 5.67, 8.3], [3.074, 8.529, 11.94], [5.75, 7.26, 12.425], [10.489, 1.35, 7.583], [3.357, 1.663, 6.303], [1.646, 5.012, 10.579], [8.288, 2.269, 6.663], [0.732, 4.701, 11.865], [3.154, 5.106, 11.156], [3.058, 4.583, 13.78], [7.955, 8.103, 10.564], [9.252, 4.658, 5.813], [2.946, 2.609, 7.584], [0.332, 9.541, 6.152], [4.699, 8.374, 11.896], [2.288, 4.052, 7.912], [7.985, 3.82, 6.344], [8.599, 2.178, 9.299], [7.867, 2.938, 10.568], [4.647, 9.438, 7.384], [2.758, 10.05, 9.476], [0.233, 6.815, 6.13], [1.908, 10.267, 8.102], [6.268, 4.406, 8.588], [8.918, 1.454, 7.901], [4.84, 5.424, 5.98], [9.731, 4.479, 12.437], [10.433, 8.205, 8.379], [2.644, 7.142, 12.724], [6.532, 3.774, 10.024], [7.622, 9.087, 7.658], [9.269, 7.178, 10.49], [4.16, 0.255, 6.53], [5.475, 5.844, 8.555], [0.152, 1.809, 13.66], [4.175, 7.852, 7.136], [10.364, 5.351, 6.768], [8.543, 8.26, 6.605], [1.026, 4.237, 6.911], [3.396, 5.666, 12.649], [5.04, 5.808, 12.677], [4.233, 2.712, 5.386], [7.277, 2.112, 11.797], [5.255, 3.833, 6.002], [0.43, 5.427, 14.967], [6.69, 0.835, 24.623], [2.079, 9.706, 20.662], [6.693, 4.334, 24.633], [1.439, 0.833, 24.624], [2.675, 7.834, 20.908], [2.734, 9.575, 24.255], [0.188, 0.246, 20.896], [3.535, 2.515, 20.522], [9.46, 2.583, 22.864], [5.592, 0.958, 21.036], [6.298, 8.882, 18.557], [7.976, 4.722, 20.61], [9.131, 7.835, 24.676], [6.738, 6.081, 22.672], [5.043, 2.645, 16.895], [5.357, 4.534, 21.067], [6.735, 9.584, 22.666], [3.584, 6.198, 20.656], [5.869, 2.507, 15.152], [2.604, 5.973, 18.758], [7.954, 7.846, 20.683], [6.739, 2.591, 22.67], [9.827, 0.967, 17.6], [9.497, 6.096, 20.364], [1.487, 6.079, 22.672], [2.737, 2.578, 24.257], [6.691, 7.836, 24.625], [6.608, 6.188, 20.489], [7.883, 0.189, 19.797], [7.986, 9.581, 24.25], [4.207, 9.577, 22.864], [0.073, 0.832, 23.15], [7.987, 2.581, 24.254], [0.849, 3.803, 17.267], [7.987, 6.082, 24.257], [2.735, 6.076, 24.259], [0.072, 7.832, 23.151], [3.88, 7.829, 24.682], [1.251, 1.82, 17.188], [3.885, 4.327, 24.684], [5.312, 7.731, 21.11], [5.321, 7.829, 23.154], [10.477, 7.766, 21.065], [4.209, 6.079, 22.871], [6.066, 9.572, 20.457], [1.438, 7.828, 24.627], [0.076, 4.332, 23.154], [0.103, 4.521, 20.817], [9.55, 9.311, 20.166], [9.131, 0.829, 24.675], [9.458, 9.583, 22.858], [8.974, 8.857, 18.239], [3.879, 0.824, 24.677], [1.489, 2.588, 22.67], [3.359, 8.123, 17.44], [7.568, 9.732, 16.351], [4.109, 9.76, 19.552], [1.964, 4.33, 15.446], [5.326, 4.331, 23.158], [2.73, 4.361, 20.729], [1.312, 4.407, 19.196], [2.662, 0.324, 17.383], [4.212, 2.581, 22.87], [1.485, 9.58, 22.668], [9.135, 4.33, 24.677], [5.321, 0.829, 23.152], [5.24, 4.688, 16.928], [1.372, 7.52, 17.766], [1.442, 4.331, 24.632], [5.817, 7.438, 16.532], [9.459, 6.082, 22.868], [4.892, 2.749, 19.082], [5.685, 2.809, 13.078], [7.49, 2.279, 18.108], [8.853, 4.104, 11.128], [9.158, 5.774, 13.229], [4.438, 6.284, 17.28], [5.036, 6.281, 19.13], [7.594, 7.751, 17.572], [0.768, 1.946, 15.179], [8.038, 0.568, 17.851], [0.463, 7.782, 16.048], [4.692, 9.735, 15.486], [0.076, 6.152, 18.691], [3.101, 2.793, 16.403], [9.772, 6.926, 14.751], [7.186, 10.227, 13.668], [8.348, 6.954, 15.95], [0.958, 9.052, 18.99], [2.847, 5.897, 16.27], [1.96, 2.436, 19.126], [6.313, 9.193, 14.995], [6.812, 2.769, 20.294], [4.192, 9.889, 17.662], [2.931, 0.84, 21.22], [9.311, 8.523, 13.736], [7.77, 6.305, 18.681]]}, "structure_after_r2SCAN": {"cell_angstrom": [10.5, 10.5, 30.0], "elements": "O O Si O O Si O Si Si O O O Si O O O O O O O O O O Si O O O O O Si Si O Si Si O O O O Si O O O O Si Si O Si Si Si O O Si Si O Si O O O Si O O O Si O Si O O Si O O O Si O O Hf O O O Hf O Hf O O O O O O Hf O O Hf O O O O O Hf O Hf O Hf O Hf O Hf Hf O Hf Hf Hf O Hf O O Hf O O Hf O Hf O Hf O O O O O O O O Hf Hf O Hf O O O O Hf O Hf O O O O Y O O O Nb O Nb O Nb O O O O Nb O O O O O Nb Y Nb O O O", "tags": "10111001000001111011110001100110010111100010001010000010110100100001101012122121121112211211112112221122221222212121212211221221111211122221121211111111111111111111111111", "positions_angstrom": [[6.864, 7.185, 11.301], [4.267, 9.809, 8.925], [2.651, 0.858, 12.114], [9.774, 3.186, 13.372], [1.343, 1.692, 12.574], [1.011, 0.326, 6.877], [6.202, 9.382, 7.004], [8.626, 9.859, 12.951], [4.406, 6.244, 7.346], [1.91, 1.123, 5.776], [3.037, 5.492, 7.737], [6.726, 3.792, 5.316], [10.164, 8.204, 6.765], [1.175, 6.425, 9.978], [9.62, 0.573, 13.315], [2.53, 9.814, 12.704], [5.547, 0.671, 17.365], [7.624, 4.59, 7.735], [2.468, 8.69, 10.387], [6.32, 7.662, 13.826], [4.0, 1.541, 12.595], [2.611, 0.763, 10.48], [8.337, 10.475, 7.995], [10.288, 6.881, 9.306], [7.386, 8.302, 9.043], [1.69, 3.881, 9.404], [8.338, 9.449, 11.392], [5.408, 3.419, 7.598], [9.9, 5.67, 8.3], [3.004, 8.482, 11.916], [5.713, 7.267, 12.386], [10.489, 1.35, 7.583], [3.357, 1.663, 6.303], [1.63, 4.991, 10.553], [8.288, 2.269, 6.663], [0.72, 4.671, 11.837], [3.148, 5.079, 11.099], [3.054, 4.512, 13.693], [7.951, 8.1, 10.55], [9.252, 4.658, 5.813], [2.946, 2.609, 7.584], [0.332, 9.541, 6.152], [4.638, 8.39, 11.922], [2.288, 4.052, 7.912], [7.985, 3.82, 6.344], [8.599, 2.178, 9.299], [7.858, 2.93, 10.548], [4.647, 9.438, 7.384], [2.753, 10.022, 9.464], [0.233, 6.815, 6.13], [1.908, 10.267, 8.102], [6.268, 4.406, 8.588], [8.918, 1.454, 7.901], [4.84, 5.424, 5.98], [9.71, 4.482, 12.392], [10.433, 8.205, 8.379], [2.592, 7.08, 12.678], [6.517, 3.758, 10.018], [7.622, 9.087, 7.658], [9.262, 7.169, 10.487], [4.16, 0.255, 6.53], [5.475, 5.844, 8.555], [0.113, 1.822, 13.606], [4.175, 7.852, 7.136], [10.364, 5.351, 6.768], [8.543, 8.26, 6.605], [1.026, 4.237, 6.911], [3.383, 5.626, 12.593], [5.009, 5.824, 12.64], [4.233, 2.712, 5.386], [7.297, 2.06, 11.754], [5.255, 3.833, 6.002], [0.431, 5.443, 14.895], [6.674, 0.861, 24.471], [2.065, 9.727, 20.517], [6.677, 4.36, 24.481], [1.422, 0.859, 24.471], [2.644, 7.84, 20.714], [2.718, 9.601, 24.102], [0.159, 0.287, 20.752], [3.511, 2.518, 20.416], [9.444, 2.609, 22.712], [5.56, 0.986, 20.89], [6.28, 8.906, 18.429], [7.954, 4.73, 20.477], [9.115, 7.861, 24.523], [6.722, 6.107, 22.519], [5.041, 2.666, 16.818], [5.334, 4.566, 20.918], [6.718, 9.61, 22.514], [3.575, 6.212, 20.5], [5.883, 2.436, 15.093], [2.609, 5.944, 18.594], [7.92, 7.877, 20.534], [6.723, 2.617, 22.517], [9.762, 0.988, 17.478], [9.482, 6.117, 20.235], [1.47, 6.105, 22.519], [2.72, 2.604, 24.105], [6.674, 7.862, 24.472], [6.595, 6.206, 20.337], [7.848, 0.218, 19.658], [7.97, 9.607, 24.098], [4.19, 9.603, 22.712], [0.056, 0.858, 22.998], [7.971, 2.607, 24.102], [0.83, 3.804, 17.168], [7.971, 6.108, 24.104], [2.719, 6.102, 24.107], [0.056, 7.858, 22.998], [3.864, 7.855, 24.529], [1.221, 1.816, 17.11], [3.868, 4.353, 24.531], [5.281, 7.741, 20.959], [5.305, 7.855, 23.001], [10.44, 7.801, 20.916], [4.193, 6.105, 22.718], [6.031, 9.59, 20.31], [1.422, 7.854, 24.474], [0.059, 4.358, 23.002], [0.076, 4.541, 20.692], [9.524, 9.356, 20.022], [9.115, 0.855, 24.522], [9.442, 9.609, 22.706], [8.942, 8.884, 18.098], [3.863, 0.85, 24.525], [1.473, 2.614, 22.518], [3.345, 8.11, 17.341], [7.525, 9.728, 16.222], [4.078, 9.777, 19.417], [1.937, 4.301, 15.35], [5.31, 4.357, 23.005], [2.714, 4.376, 20.6], [1.304, 4.409, 19.082], [2.62, 0.315, 17.262], [4.195, 2.607, 22.718], [1.469, 9.606, 22.515], [9.118, 4.356, 24.525], [5.304, 0.855, 22.999], [5.291, 4.701, 16.818], [1.368, 7.534, 17.661], [1.426, 4.357, 24.48], [5.804, 7.477, 16.401], [9.443, 6.108, 22.715], [4.861, 2.764, 18.966], [5.676, 2.636, 13.032], [7.416, 2.294, 17.954], [8.822, 4.114, 11.096], [9.161, 5.799, 13.163], [4.436, 6.28, 17.131], [5.026, 6.304, 18.98], [7.58, 7.759, 17.446], [0.759, 1.989, 15.107], [7.974, 0.579, 17.704], [0.474, 7.804, 15.942], [4.607, 9.722, 15.364], [0.086, 6.175, 18.582], [3.094, 2.801, 16.345], [9.769, 6.941, 14.672], [7.13, 10.253, 13.569], [8.361, 6.909, 15.879], [0.923, 9.087, 18.85], [2.874, 5.874, 16.114], [1.93, 2.43, 19.027], [6.247, 9.214, 14.887], [6.799, 2.782, 20.157], [4.155, 9.886, 17.521], [2.911, 0.847, 21.116], [9.251, 8.551, 13.705], [7.776, 6.311, 18.554]]}, "run_times": ["melt and quench of 2 cells with the learned potential PET-MAD, 64 runs (170 atoms): 3,307 to 7,091 s each on 4 vCPUs (AMD EPYC, Intel Xeon).", "r²SCAN relaxation, 127 runs (170 atoms): 112 to 1,051 s each on 16 vCPUs (AMD EPYC, Intel Xeon).", "HSE06 single point, 4 runs (170 atoms): 429 to 949 s each on 16 vCPUs (AMD EPYC, Intel Xeon)."]}